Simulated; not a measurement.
{"formula": "La4MgRu", "space_group": "F-43m", "property": "vacancy", "of": {"defect": "Ru vacancy", "charge": 0}, "method": {"name": "r²SCAN supercell, relaxed in a fixed cell", "program": "dft", "known_error": "In 25 pure metals the vacancy's energy was 0.3 eV from the measured one on average and up to 1.1 eV off; no alloy or metallic compound was checked, and of magnetic compounds only two oxides, whose O vacancies were 0.3 and 0.9 eV too high."}, "notes": ["It is in a supercell of 48 atoms that repeats every 10.1 Å.", "In the compound the chemical potential of Ru is at most its element's, and wherever it is lower, the vacancy costs less by as much."], "structure": {"cell": {"a": 14.325}, "sites": [["La", "16e", 0.0939, 0.0939, 0.0939], ["La", "24f", 0.3095, 0, 0], ["La", "24g", 0.5634, 0.25, 0.25], ["Mg", "16e", 0.3275, 0.3275, 0.3275], ["Ru", "16e", 0.8858, 0.8858, 0.8858]], "relaxed_in": "r²SCAN", "starting_structure": "a calculated one from the Materials Project"}, "values": {"formation_energy_with_its_atom_put_in_its_element_eV": 1.52, "the_same_with_no_atom_moved_eV": 1.71, "element_as": "hcp Ru (space group P6_3/mmc)", "change_of_net_moment_muB": 0.0}, "ground_state": {"method": "r²SCAN", "program": "dft", "energy_above_hull_meV_per_atom": 0, "magnetic_order": "none"}, "notes_on_the_results": {"notes": ["Relaxing moves the nearest atoms: 6 La by up to 0.11 Å outwards.", "The vacancy is set against the supercell relaxed without it, which lies 0.04 eV under the undistorted crystal. A learned potential (PET-OMat) gave DFT its first guess, and found no other low minimum by pushing the atoms around this vacancy. From the undistorted crystal, DFT reached the same energy."]}, "run_times": {"this_property": ["The learned potential PET-OMat, relaxations of a supercell with a vacancy (47 atoms, 1 defect position): 20 s on 16 vCPUs (AMD EPYC).", "r²SCAN relaxation in a fixed cell, 3 runs (16 k-points): from 93 s (48 atoms, 6 steps) to 2.1 min (47 atoms, 8 steps) on 16 vCPUs (AMD EPYC), summing to 5.7 min.", "r²SCAN single point, 8 runs: from 24 s (24 atoms, 6×6×6 k-mesh) to 6.1 min (47 atoms, 16 k-points, spin-polarised) on 16 vCPUs, summing to 23 min.", "r²SCAN single point (24 atoms, 32 k-points): 30 s on 4 vCPUs (AMD EPYC).", "Together these used 7.8 vCPU-hours.", "Its runs, timed or not, include those on the perfect crystal, but not any shared ones behind its element's energy."]}}